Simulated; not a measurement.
{"formula": "SmAu2In", "space_group": "Fm-3m", "property": "Bader charges", "method": {"name": "r²SCAN, with Bader's analysis of the density", "program": "our DFT code", "known_error": "In our tests on ten compounds of lanthanides with 4f in the core, our DFT code's charge on the lanthanide was 0.03 to 0.08 e higher than VASP's, and no other element's differed by more."}, "notes": ["A Bader charge is not an oxidation state: in a salt it's usually smaller, and in an alloy it also counts how the atoms share the space.", "Our own script averages the atoms' charges, and gives any maximum of the density on a bond between two like atoms of a non-metal or metalloid to those atoms.", "Electrons between the atoms, as in an electride, count as an atom's unless the density has a maximum there.", "The values leave out spin–orbit coupling.", "The remaining notes are on the crystal's structure and ground state.", "Sm is calculated as trivalent, with its 4f electrons held in the core, so their moment and levels are left out. Its PAW file is pslibrary's, regenerated with an added f projector that was set by agreement with VASP.", "The ground state's values with spin–orbit coupling are our DFT code's without it, plus the changes that VASP finds in r²SCAN, since our DFT code can't add it with our PAW files that hold 4f electrons in the core."], "structure": {"cell": {"a": 7.026}, "sites": [["Sm", "4a", 0, 0, 0], ["Au", "8c", 0.25, 0.25, 0.25], ["In", "4b", 0.5, 0.5, 0.5]], "relaxed_in": "r²SCAN", "starting_structure": "a measured one from the Crystallography Open Database"}, "values": {"mean_charges_e": {"Sm": 1.64, "Au": -1.02, "In": 0.4}, "mean_basin_volumes_Å3": {"Sm": 17.3, "Au": 24.8, "In": 19.8}}, "ground_state": {"method": "r²SCAN", "program": "our DFT code", "energy_above_hull_meV_per_atom": 0, "magnetic_order_without_4f_moments": "none"}, "run_times": {"this_property": ["Our DFT code, r²SCAN single point with Bader charges (4 atoms, 14×14×14 k-mesh): 14 s on 4 vCPUs (AMD EPYC)."]}}